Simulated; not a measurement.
{"formula": "Sr3Pd2Sn2", "space_group": "Pbcm", "property": "relaxed structure and formation energy", "method": {"name": "r²SCAN", "program": "dft", "known_error": "On alloys and other crystals with few anions or none in our tests, it missed measured formation enthalpies by 0.05 eV per atom and volumes by 1.5% on average. Its competing phases and elements may have used any of our builds. Put on one zero, their energies agreed within 0.13 meV per atom in nine of ten, but about one magnetic run in fifty ended in another state."}, "notes": ["A learned potential took the relaxation's first steps, and DFT finished it. No distortion of lower symmetry was looked for, except any that an order of spins or orbitals brings, so the crystal may be unstable against one.", "The values with spin–orbit coupling rest on a further run, with no atom moved. All the others leave it out.", "The hull is built from a list of measured and predicted phases of these elements, in the same method. Most of those were relaxed by a learned potential and then loosely by DFT, which in a few left the potential's cell as it was.", "In our tests the cohesive energies of 22 transition metals missed by 0.4 eV per atom on average, and a compound carries its elements' errors in proportion.", "The states at the Fermi level are averaged over about 0.1 eV.", "A label such as Sr1 counts that element's sites, in the structure's order.", "The formation energy is relative to fcc Sr (ferromagnetic in r²SCAN, unlike the real metal; the moments lower that metal by about 8 meV per Sr atom), fcc Pd (ferromagnetic in r²SCAN, unlike the real metal; the moments lower that metal by about 10 meV per Pd atom) and grey Sn.", "Our list of phases has no other structure of this formula, so none was compared.", "r²SCAN puts grey tin, the reference for Sn, about 0.1 eV per atom too far below white tin, the metal (against the real difference in Mehl et al., arXiv:2010.07168). So a metal's formation energy can be about 0.1 eV too high for each Sn atom, as our fit to measured intermetallics also finds, with a wide scatter. That changes its energy above the hull only where elemental Sn is a competing phase."], "values": {"formation_energy_eV_per_atom": -0.81, "energy_above_hull_meV_per_atom": 0, "cohesive_energy_eV_per_atom": 3.68, "band_gap_eV": 0.0, "states_at_fermi_level_per_eV_per_atom": 0.36, "unenhanced_sommerfeld_coefficient_mJ_per_K2_per_mol_of_atoms": 0.84, "density_g_per_cm3": 6.04, "volume_Å3_per_atom": 28.02, "magnetic_order": "none", "formation_energy_with_spin_orbit_eV_per_atom": -0.809, "band_gap_with_spin_orbit_eV": 0.0, "states_at_fermi_level_with_spin_orbit_per_eV_per_atom": 0.36, "dimensions_of_bonding": 3, "is_polar": false, "nearest_neighbours_Å": {"Pd–Sn": 2.76, "Sr–Pd": 3.12, "Sr–Sn": 3.28}, "neighbours": {"Sr1": "5 Sn at 3.28 to 3.59 Å, 4 Pd (2 at 3.44 and 2 at 3.46 Å) and 6 Sr (2 at 3.94, 2 at 4.00 and 2 at 4.02 Å)", "Sr2": "4 Pd at 3.12 to 3.55 Å, 5 Sn at 3.41 to 3.73 Å and 5 Sr at 3.84 to 4.02 Å", "Pd": "3 Sn (1 at 2.76, 1 at 2.78 and 1 at 2.80 Å), 1 Pd at 2.92 Å and 6 Sr at 3.12 to 3.55 Å", "Sn1": "4 Pd (2 at 2.78 and 2 at 2.80 Å) and 8 Sr at 3.55 to 3.73 Å [distorted icosahedron]", "Sn2": "2 Pd at 2.76 Å (116° apart) and 7 Sr at 3.28 to 3.43 Å"}, "lowest_mixture_of_other_formulas": [{"formula": "Sr4Pd4Sn3", "space_group": "C2/c", "share_of_atoms": 0.786, "formation_energy_eV_per_atom": -0.803, "structure_is_by_analogy": true}, {"formula": "Sr2Sn", "space_group": "Pnma", "share_of_atoms": 0.214, "formation_energy_eV_per_atom": -0.753, "structure_is_from": "the Materials Project"}], "energy_above_that_mixture_meV_per_atom": -18}, "structure": {"cell": {"a": 6.136, "b": 8.913, "c": 14.346}, "sites": [["Sr", "4d", 0.1529, 0.2489, 0.25], ["Sr", "8e", 0.3534, 0.6062, 0.5995], ["Pd", "8e", 0.1162, 0.5307, 0.0868], ["Sn", "4c", 0.1328, 0.25, 0], ["Sn", "4d", 0.3341, 0.5975, 0.25]], "relaxed_in": "r²SCAN", "before_relaxation": {"source": "a calculated one from the Alexandria database", "space_group": "Pbcm", "cell": {"a": 6.169, "b": 8.963, "c": 14.421}, "sites": [["Sr", "4d", 0.1509, 0.2492, 0.25], ["Sr", "8e", 0.3534, 0.6062, 0.5998], ["Pd", "8e", 0.1179, 0.5312, 0.0874], ["Sn", "4c", 0.1342, 0.25, 0], ["Sn", "4d", 0.3371, 0.5977, 0.25]]}}, "notes_on_the_results": {"notes": ["The relaxed crystal is itself among the listed phases, one from Alexandria.", "No lower state came from starting with parallel or opposed spins."]}, "run_times": {"relaxation_and_ground_state": ["The learned potential PET-MAD, first guess at the structure, which DFT may not use (28 atoms): 11 s on 4 vCPUs (AMD EPYC).", "r²SCAN single point (28 atoms, 12 k-points, spin-polarised): 70 s on 4 vCPUs (Intel Xeon).", "r²SCAN single point, 10 runs: from 17 s (28 atoms, 48 k-points, light settings) to 61 s (28 atoms, 48 k-points, spin-polarised, light settings) on 16 vCPUs, summing to 6.4 min.", "r²SCAN relaxation (28 atoms, 48 k-points, 5 steps): 55 s on 16 vCPUs (Intel Xeon).", "r²SCAN single point with band energies (28 atoms, 60 k-points, bands at 84 k-points): 72 s on 16 vCPUs (Intel Xeon).", "r²SCAN single point with density of states (28 atoms, 30 k-points, 240-point k-mesh for the density of states): 90 s on 16 vCPUs (Intel Xeon).", "r²SCAN+SOC single point with density of states (28 atoms, 30 k-points, 240-point k-mesh for the density of states): 3.3 min on 16 vCPUs (Intel Xeon).", "Together these used 3.7 vCPU-hours."]}}